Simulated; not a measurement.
{"formula": "LiCeTeSe", "space_group": "R3m", "property": "effective masses", "method": {"name": "r²SCAN+rVV10 without spin–orbit coupling or phonons, as the bare bands' conductivity masses, averaged over each edge's carriers at 300 K", "program": "The DFT code and BoltzTraP2 26.3.1", "known_error": "We have no test on magnets or on bands as narrow as its holes', whose masses depend strongly on the functional, and whose real carriers often hop as small polarons."}, "notes": ["A carrier's mass is the harmonic mean over directions.", "The distance to the next band is the least at one k-point, among the states within 0.1 eV of the edge.", "The masses are averaged over magnetic domains.", "Spin–orbit coupling on its heavy atoms can change the masses markedly.", "The moments are held in their order, which a real crystal may have lost at 300 K. Another order, even of nearly the same energy, can halve or double a heavy mass.", "Values are capped at 50 mₑ. A heavier mass is only rough, and the interpolation's noise can make it far too light.", "The remaining notes are on the crystal's structure and ground state.", "r²SCAN leaves the 4f electron of trivalent Ce at the Fermi level, which can make an insulator a metal. A partly filled 4f shell has several states in r²SCAN, and a calculation can end in one that is up to 0.1 eV per atom above the lowest.", "r²SCAN+rVV10 can choose the wrong magnetic order, or give one to a crystal that really has none."], "caution": "Some of these results are doubtful; see the notes after them.", "values": {"electron_mass_mₑ": 2.7, "electron_masses_by_direction_mₑ": {"in the ab plane": 2.9, "along c": 2.3}, "electron_density_of_states_mass_mₑ": 3.6, "effective_density_of_conduction_states_at_300_K_per_cm3": 1.7e+20, "distance_to_the_next_conduction_band_of_its_spin_eV": 0.02, "hole_mass_mₑ": "over 50", "hole_masses_by_direction_mₑ": {"in the ab plane": "over 50", "along c": "over 50"}, "hole_density_of_states_mass_mₑ": 29, "effective_density_of_valence_states_at_300_K_per_cm3": 3.9e+21, "distance_to_the_next_valence_band_of_its_spin_eV": 0.97}, "structure": {"cell": {"a": 4.372, "c": 20.164}, "sites": [["Li", "3a", 0, 0, 0], ["Ce", "3a", 0, 0, 0.4924], ["Te", "3a", 0, 0, 0.2557], ["Se", "3a", 0, 0, 0.7489]], "relaxed_in": "r²SCAN+rVV10", "starting_structure": "a calculated one from the Alexandria database"}, "ground_state": {"method": "r²SCAN+rVV10", "program": "dft", "energy_above_hull_meV_per_atom": 26, "magnetic_order": "antiferromagnetic", "kind_of_order_is_decided_in_this_method": false}, "notes_on_the_results": {"notes": ["Holes: 62 mₑ in the ab plane and 780 along c, with a harmonic mean of 89. Their density-of-states mass, with all bands and valleys, is 28.9 mₑ. At the edge's own wavevector, the next band of its spin lies 1.75 eV lower. Among the states within 0.1 eV of the edge, that vertical distance falls to about 0.97 eV.", "HSE06 puts a band edge in another valley, so the masses may differ from these.", "The gap of these bands, 0.87 eV, is well under HSE06's, 2.13, so their edges may be other states than the real ones, or have other shapes.", "The conduction band may be cerium's 4f, which r²SCAN misplaces.", "The magnetic cell is twice as large as the crystal's primitive cell. That folds the bands, so the next band can be the same one, brought from another wavevector.", "The remaining notes are on the crystal's structure and ground state.", "The magnetic order is undecided, since the lowest states are too close to rank with confidence.", "The gap depends on the order: in r²SCAN+rVV10 and on the same k-points, another state, with a net moment of 1.0 μB per formula unit, has a gap that is 0.10 eV narrower.", "Beside the open 4f shell of trivalent Ce, the gap in r²SCAN+rVV10 usually opens at the 4f levels, and one of this size was typically a third of HSE06's in our tests."]}, "run_times": {"this_property": ["r²SCAN+rVV10 single point with band energies, 5 runs (8 atoms, 196 k-points, spin-polarised): from 71 s (bands at 69 k-points) to 2.4 min (bands at 259 k-points) on 16 vCPUs (Intel Xeon), summing to 8.6 min.", "BoltzTraP2, band interpolation and Boltzmann transport (8 atoms, 12 bands, 558 irreducible k-points): 13 s on 4 vCPUs (AMD EPYC).", "Together these used 2.3 vCPU-hours."]}}